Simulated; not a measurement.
{"formula": "AgCrSnSe3", "space_group": "Cmcm", "property": "orbital make-up of the electronic states", "method": {"name": "r²SCAN, with Löwdin's projections of the states", "program": "our DFT code", "known_error": "In our tests on 61 crystals, our DFT code and VASP agreed within 0.05 eV on a centre and 1 point on a share nine times in ten, but another choice of orbitals often changes a share by 10 to 60% of itself, and typically moves a centre by 0.1 eV, or by 0.3 for an early metal's d and 0.7 for a metal's p."}, "notes": ["Our DFT code projects the states on free atoms' orbitals, made orthogonal by Löwdin's method, and our own script averages over energy, so counts and shares are approximate.", "A shell's centre is the mean energy of the middle 80% of its filled states, over all its element's atoms, and its marks are the means around their 10% and 90% points. Its count includes its share of the bonds, so a formally empty shell has one too.", "Energies are from the valence-band top, and states are counted down to −12 eV, or −17 for Cr 3d, Sn 5s, Sn 5p and Se 4p. A shell may have gaps between its marks, so its centre is a mean and needn't be a level. Weight in a distant band can pull a mark far out, and the centre too.", "The shares of the highest filled and the lowest empty state are means over any states that are degenerate with them. Those within 0.3 eV can differ, since a flatter band nearby can outweigh that state.", "The rest of the states lies in shells that aren't named, such as most elements' outer s, or in no orbital, as between the atoms. Most metals' empty p shells aren't projected on, so their neighbours' counts and shares take in part of that weight.", "These states are calculated without spin–orbit coupling, which would split Se 4p and Sn 5p.", "The remaining notes are on the crystal's structure and ground state.", "r²SCAN can choose the wrong magnetic order, or give one to a crystal that really has none."], "caution": "The crystal's structure or ground state is in some doubt; see the notes after the results.", "values": {"filled_shells": {"Ag 4d": {"electrons_per_atom": 9.8, "centre_eV": -4.18, "lower_mark_eV": -5.0, "upper_mark_eV": -2.7}, "Cr 3d": {"electrons_per_atom": 4.7, "centre_eV": -2.3, "lower_mark_eV": -4.5, "upper_mark_eV": -1.1}, "Sn 5s": {"electrons_per_atom": 1.7, "centre_eV": -6.36, "lower_mark_eV": -9.6, "upper_mark_eV": -1.0}, "Sn 5p": {"electrons_per_atom": 2.0, "centre_eV": null, "lower_mark_eV": null, "upper_mark_eV": -1.1}, "Se 4p": {"electrons_per_atom": 4.6, "centre_eV": -2.88, "lower_mark_eV": -5.4, "upper_mark_eV": -0.9}}, "shares_within_0.3_eV_of_the_valence_band_top_percent": {"Se 4p": 66, "Sn 5s": 9, "Ag 4d": 8, "Cr 3d": 7, "Sn 5p": 6, "the rest": 3}, "shares_within_0.3_eV_of_the_conduction_band_bottom_percent": {"Cr 3d": 46, "Se 4p": 24, "Sn 5p": 15, "Ag 4d": 1, "Sn 5s": 1, "the rest": 13}, "shares_of_the_highest_filled_state_percent": {"Se 4p": 74, "Sn 5s": 11, "Ag 4d": 7, "Sn 5p": 4, "Cr 3d": 1, "the rest": 2}, "shares_of_the_lowest_empty_state_percent": {"Cr 3d": 59, "Se 4p": 16, "Sn 5p": 11, "Ag 4d": 1, "the rest": 12}}, "structure": {"cell": {"a": 3.771, "b": 14.63, "c": 10.288}, "sites": [["Ag", "4c", 0, 0.3225, 0.25], ["Cr", "4a", 0, 0, 0], ["Sn", "4c", 0, 0.6703, 0.25], ["Se", "4c", 0, 0.0372, 0.25], ["Se", "8f", 0, 0.3835, 0.0194]], "relaxed_in": "r²SCAN", "starting_structure": "a calculated one from the Open Quantum Materials Database"}, "ground_state": {"method": "r²SCAN", "program": "our DFT code", "energy_above_hull_meV_per_atom": 56, "magnetic_order": "antiferromagnetic"}, "notes_on_the_results": {"notes": ["Part of Sn 5p lies far down, among the s bands, which pull its lower mark down to −11.6 eV, and can pull its centre too, which comes out at −4.02 eV, so neither is given as a value.", "The remaining notes are on the crystal's structure and ground state.", "Without a U, the gap in r²SCAN of a compound with moments on an open d shell can be several times too narrow."]}, "run_times": {"this_property": ["Our DFT code, r²SCAN single point with density of states (24 atoms, 72 k-points, 360-point k-mesh for the density of states, spin-polarised): 3.2 min on 16 vCPUs (AMD EPYC)."]}}